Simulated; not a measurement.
{"formula": "Sr7La", "space_group": "Fm-3m", "property": "electric field gradients and quadrupole couplings", "method": {"name": "r²SCAN", "program": "dft", "known_error": "In our tests on 74 crystals, none a known magnet or with a U, 83 quadrupole couplings lay typically 10% from the measured ones, but small ones can be far off, and in four salts with nearly degenerate d orbitals Fe's Mössbauer splittings were mostly 1.6 to 3 times too large."}, "notes": ["The gradients are for atoms at rest. Vzz is the tensor's principal value of largest size. A coupling is the size of eQVzz/h, for the isotope's tabulated quadrupole moment Q (Stone, IAEA, INDC(NDS)-0833, 2021). A site's number counts its element's sites in the structure's order.", "The gradients are those of the magnetic state, whose order, uneven filling of the orbitals or slight distortion can give a site a gradient or an asymmetry that the structure's symmetry forbids. Where it makes a site's atoms differ, the largest is given. An NQR line leaves out the hyperfine field of that order, which would split it.", "The remaining notes are on the crystal's structure and ground state.", "r²SCAN can give a metal moments that are too large, or that the real one lacks, and can choose the wrong order."], "values": {"sites": {"Sr1": {"Vzz_1e21_V_per_m2": 0.0}, "Sr2": {"Vzz_1e21_V_per_m2": -2.83, "asymmetry": 0.25, "Vzz_axis": "along ⟨110⟩", "isotope": "87Sr", "quadrupole_coupling_size_MHz": 20.9, "highest_NQR_line_MHz": 3.46}, "La": {"Vzz_1e21_V_per_m2": 0.0}}}, "structure": {"cell": {"a": 12.045}, "sites": [["Sr", "4a", 0, 0, 0], ["Sr", "24d", 0, 0.25, 0.25], ["La", "4b", 0.5, 0.5, 0.5]], "relaxed_in": "r²SCAN", "starting_structure": "a calculated one from the Alexandria database"}, "ground_state": {"method": "r²SCAN", "program": "dft", "energy_above_hull_meV_per_atom": 63, "magnetic_order": "ferromagnetic"}, "run_times": {"this_property": ["r²SCAN single point with electric field gradients, 2 runs (8 atoms, spin-polarised): 20 s (432 k-points) and 39 s (1,024 k-points) on 16 vCPUs (AMD EPYC)."]}}